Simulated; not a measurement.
{"formula": "Sr3IrIn3", "space_group": "C2/m", "property": "plasma frequency and Fermi velocity", "method": {"name": "r²SCAN", "program": "The DFT code and BoltzTraP2 26.3.1", "known_error": "In our tests on 28 metals, its plasma frequencies missed the measured ones by 13% in the median and were mostly too high, most of all in the magnets Fe and FeSn, at 1.7 and 2.6 times the measured."}, "notes": ["BoltzTraP2 interpolated the bands from 1009 irreducible k-points. The sums over the Fermi surface are at 300 K, without spin–orbit coupling. The plasma frequency is Drude's, unscreened. All electrons are taken to have one mean free path λ, which isn't calculated. Correlations that make electrons heavier are left out."], "structure": {"cell": {"a": 12.345, "b": 4.352, "c": 16.804, "beta": 107.39}, "sites": [["Sr", "4i", 0.0173, 0, 0.3899], ["Sr", "4i", 0.1147, 0, 0.9194], ["Sr", "4i", 0.245, 0, 0.2483], ["Ir", "4i", 0.287, 0, 0.6208], ["In", "4i", 0.32, 0, 0.4622], ["In", "4i", 0.3952, 0, 0.9209], ["In", "4i", 0.4692, 0, 0.7619]], "relaxed_in": "r²SCAN", "starting_structure": "a calculated one from the Alexandria database"}, "values": {"plasma_frequency_eV": 2.92, "rms_fermi_velocity_1e5_m_per_s": 4.07, "resistivity_times_mean_free_path_1e-16_ohm_m2": 26.2, "lowest_plasma_frequency_eV": 1.67, "highest_plasma_frequency_eV": 4.12, "resistivity_times_mean_free_path_along_best_axis_1e-16_ohm_m2": 14.2, "resistivity_times_mean_free_path_along_worst_axis_1e-16_ohm_m2": 63.7}, "ground_state": {"method": "r²SCAN", "program": "dft", "energy_above_hull_meV_per_atom": 37, "magnetic_order": "none"}, "notes_on_the_results": {"notes": ["The plasma frequency is 4.12 eV along b, 2.40 at 4° from the normal to the ab plane and 1.67 at 4° from a, with a root mean square of 2.92. On their own k-mesh, these sums have 0.60 states per eV and atom at the Fermi level.", "The resistivity times λ is 14.2 × 10⁻¹⁶ Ω m² along b, 35.1 at 4° from the normal to the ab plane and 63.7 at 4° from a, with a harmonic mean of 26.2."]}, "run_times": {"this_property": ["r²SCAN single point with band energies, 7 runs (14 atoms, 120 k-points): from 34 s (bands at 62 k-points) to 2.5 min (bands at 1,009 k-points) on 16 vCPUs (Intel Xeon), summing to 8.4 min.", "BoltzTraP2, band interpolation and Boltzmann transport, 4 runs (14 atoms, 9 bands): from 2 s (62 irreducible k-points) to 5 s (1,009 irreducible k-points) on 4 vCPUs (AMD EPYC), summing to 12 s.", "Together these used 2.3 vCPU-hours."]}}